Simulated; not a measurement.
{"formula": "TeSe3O", "space_group": "P1", "property": "Seebeck coefficient against doping and temperature", "of": {"carriers": "electrons"}, "method": {"name": "Boltzmann equation at a constant relaxation time, on r²SCAN's bands with spin–orbit coupling and without rVV10", "program": "The DFT code and BoltzTraP2 26.3.1", "known_error": "In our only tests with gaps over 1 eV in r²SCAN, on three oxides and TiCoSb, whose gaps reach 2.2 eV, it fell short of all 14 measured coefficients, typically by a third. Our checks add no k-points between the lines that a note describes, so a value can occasionally be off by several times what they show, above all where many bands cross near an edge, as in a supercell."}, "notes": ["Each mass is that of one parabolic band with as many electrons and the same conductivity or Seebeck coefficient. Those are of the electrons alone, and count the undoped crystal's own among them.", "The values without an axis are for grains of all orientations side by side. In so low a symmetry the axes are the conductivity's principal ones, which are found anew at each doping and temperature.", "While one sign of carrier conducts, the coefficient depends on how the relaxation time changes with energy, and not on its length. The second set of values has scattering in proportion to the density of states, which in doped crystals missed measurements by more, nearly always falling short, and sometimes had the wrong sign.", "The highest power factor is sought among the dopings of 10¹⁷ to 10²¹ per cm³ that give the coefficient the carriers' own sign, and leave the Fermi level within 0.5 eV of the gap.", "Doping only moves the Fermi level in the static crystal's bands, which is crude at 10²¹ per cm³. Phonon drag and polarons are left out, and whether the crystal can be so doped or so heated isn't calculated.", "The remaining notes are on the crystal's structure and ground state.", "The gap in r²SCAN+rVV10 is typically 20 to 30% too narrow, by our tests.", "With spin–orbit coupling a gap in r²SCAN+rVV10 is usually too narrow, so it needn't be nearer the real one than the gap without."], "caution": "Some of these results are doubtful; see the notes after them.", "values": {"net_doping_per_cm3": [1e+18, 1e+19, 1e+20, 1e+21], "seebeck_coefficient_microvolt_per_K": {"300 K": [-592, -395, -212, -75], "600 K": [-694, -496, -301, -120], "900 K": [-697, -539, -342, -150]}, "seebeck_coefficient_with_scattering_by_density_of_states_microvolt_per_K": {"300 K": [-520, -324, -144, -32], "600 K": [-625, -427, -234, -72], "900 K": [-588, -483, -288, -109]}, "seebeck_coefficient_by_axis_microvolt_per_K": {"best conducting": {"300 K": [-599, -402, -217, -71], "600 K": [-693, -495, -299, -115], "900 K": [-717, -534, -337, -143]}, "second": {"300 K": [-589, -392, -209, -74], "600 K": [-690, -492, -298, -121], "900 K": [-690, -538, -342, -154]}, "third": {"300 K": [-572, -376, -202, -94], "600 K": [-707, -509, -316, -138], "900 K": [-648, -556, -360, -165]}}, "conductivity_over_relaxation_time_1e18_per_ohm_m_s": {"300 K": [0.018, 0.18, 1.7, 14], "600 K": [0.014, 0.14, 1.4, 12], "900 K": [0.012, 0.11, 1.1, 9.6]}, "conductivity_over_relaxation_time_by_axis_1e18_per_ohm_m_s": {"best conducting": {"300 K": [0.029, 0.29, 2.8, 23], "600 K": [0.023, 0.23, 2.3, 19], "900 K": [0.019, 0.18, 1.8, 15]}, "second": {"300 K": [0.016, 0.16, 1.5, 12], "600 K": [0.012, 0.12, 1.2, 10], "900 K": [0.01, 0.099, 0.97, 8.4]}, "third": {"300 K": [0.0084, 0.082, 0.72, 6.3], "600 K": [0.0065, 0.065, 0.63, 5.7], "900 K": [0.0061, 0.056, 0.56, 5.0]}}, "undoped_seebeck_coefficient_microvolt_per_K": {"600 K": 327, "900 K": 225}, "undoped_seebeck_coefficient_with_scattering_by_density_of_states_microvolt_per_K": {"600 K": 750, "900 K": 500}, "undoped_seebeck_coefficient_by_axis_microvolt_per_K": {"best conducting": {"600 K": 720, "900 K": 494}, "second": {"600 K": -109, "900 K": -62}, "third": {"600 K": 17, "900 K": 17}}, "undoped_conductivity_over_relaxation_time_1e18_per_ohm_m_s": {"600 K": 3.6e-05, "900 K": 0.0036}, "undoped_conductivity_over_relaxation_time_by_axis_1e18_per_ohm_m_s": {"best conducting": {"600 K": 5.4e-05, "900 K": 0.0053}, "second": {"600 K": 3.2e-05, "900 K": 0.0033}, "third": {"600 K": 2.4e-05, "900 K": 0.0023}}, "undoped_carriers_of_each_sign_per_cm3": {"600 K": 910000000000000.0, "900 K": 1.1e+17}, "fermi_level_above_the_conduction_band_bottom_eV": {"300 K": [-0.11, -0.05, 0.02, 0.13], "600 K": [-0.29, -0.17, -0.05, 0.11], "900 K": [-0.49, -0.32, -0.13, 0.08]}, "conductivity_mass_in_electron_masses": {"300 K": [1.6, 1.6, 1.7, 2.0], "600 K": [2.0, 2.0, 2.0, 2.4], "900 K": [2.5, 2.5, 2.5, 2.9]}, "seebeck_mass_in_electron_masses": {"300 K": [2.1, 2.2, 2.3, 2.6], "600 K": [2.4, 2.4, 2.4, 2.3], "900 K": [2.2, 2.2, 2.2, 2.0]}, "highest_power_factor_over_relaxation_time_1e10_W_per_m_K2_s": {"300 K": 9.7, "600 K": 19, "900 K": 23}, "doping_at_that_power_factor_per_cm3": {"300 K": 4e+20, "600 K": 5e+20, "900 K": 7e+20}, "seebeck_coefficient_at_that_power_factor_microvolt_per_K": {"300 K": -122, "600 K": -170, "900 K": -185}, "gap_of_these_bands_eV": 1.25}, "structure": {"cell": {"a": 4.292, "b": 6.213, "c": 9.954, "alpha": 101.27, "beta": 98.02, "gamma": 95.71}, "sites": [["Te", "1a", 0, 0, 0], ["Te", "1a", 0.3267, 0.5529, 0.8576], ["Se", "1a", 0.1193, 0.5622, 0.3597], ["Se", "1a", 0.2708, 0.9002, 0.7171], ["Se", "1a", 0.2645, 0.2219, 0.4055], ["Se", "1a", 0.4219, 0.3339, 0.0748], ["Se", "1a", 0.8498, 0.7148, 0.5411], ["Se", "1a", 0.8767, 0.9728, 0.251], ["O", "1a", 0.3326, 0.8015, 0.0154], ["O", "1a", 0.7718, 0.6078, 0.887]], "relaxed_in": "r²SCAN+rVV10", "starting_structure": "a calculated one from the Alexandria database"}, "ground_state": {"method": "r²SCAN+rVV10", "program": "dft", "energy_above_hull_meV_per_atom": 111, "magnetic_order": "none"}, "notes_on_the_results": {"notes": ["The undoped crystal's own electrons and holes change the coefficient by 10 μV/K or more up to 10¹⁸ per cm³ at 900 K, and the second set's often at heavier doping and lower temperature too. Those values hang on the gap, and on giving electrons and holes the same relaxation time. r²SCAN usually makes a gap too narrow. HSE06 gives these bands a gap of 1.70 eV.", "The bands have a gap of 1.25 eV, against a gap of 1.37 eV without spin–orbit coupling.", "Within 0.3 eV of their bottom, the conduction bands have minima at a point near k = (0.04, −0.48, 0.25) (2 valleys, in one spin–orbit branch), at a point near k = (0.14, 0.52, −0.35) (2 valleys, in one spin–orbit branch), at a point near k = (−0.3, 0.02, 0.23) (2 valleys, in one spin–orbit branch, 0.06 eV higher) and at a point near k = (0.25, 0.03, 0) (2 valleys, in one spin–orbit branch, 0.17 eV higher). Here k is in the reciprocal axes of the conventional cell. Valleys with a barrier of under 15 meV between them count as one. Where the coupling parts the spins, a valley that is named for a point may lie beside it. Where two bands cross, the interpolation can make the crossing look like a valley.", "The sums count the calculated bands' states within 1.2 eV of the band edges, with BoltzTraP2's limit on the Fermi function's argument (fd._FD_XMAX) set to 60. For the second set, our script finds the mean squared velocity at each energy in bins of 0.005 meV, on up to eight randomly shifted k-meshes.", "BoltzTraP2 interpolated the bands from 1,749 k-points that symmetry leaves distinct, and misses further points near the edges by about 1 meV. The crystal's lattice planes lie up to 9.6 Å apart, so each k-point near a band edge was put on a line of 12 across the zone, at right angles to those planes. As a check, the sums were repeated with lines of half as many, and with a Fourier series that is smoother from one line to the next, each time with other random shifts. That changes the given tables of Seebeck coefficients and conductivities by 1% or less, with a coefficient's size taken as at least 86 μV/K and at most 500.", "The undoped values hang on the gap, and the coefficient above all on the assumption that electrons and holes have the same relaxation time. At 600 K they hold only for a perfect crystal, since a real one's defects can outnumber so few carriers. At 300 K so few carriers cross the gap that they aren't given."]}, "run_times": {"this_property": ["r²SCAN single point, 2 runs (10 atoms): 13 s (40 k-points) and 36 s (162 k-points) on 4 vCPUs (Intel Xeon 6975P-C).", "r²SCAN single point with band energies, 2 runs (10 atoms, 40 k-points): 20 s (bands at 97 k-points) and 48 s (bands at 155 k-points) on 4 vCPUs.", "r²SCAN single point with band energies (10 atoms, 40 k-points, bands at 45 k-points): 3 s on one H100 GPU.", "r²SCAN+SOC single point with band energies, 4 runs (10 atoms, 40 k-points): from 46 s (bands at 82 k-points) to 84 s (bands at 152 k-points) on 16 vCPUs (AMD EPYC), summing to 4.2 min.", "r²SCAN+SOC single point with band energies, 5 runs (10 atoms, 40 k-points): from 2.3 min to 4.8 min (both of those: bands at 249 k-points) on 16 vCPUs (Intel Xeon), summing to 17 min.", "BoltzTraP2, band interpolation and Boltzmann transport, 3 runs (10 atoms, 18 bands): from 45 s to 46 s (both of those: 1,749 irreducible k-points) on 4 vCPUs (Intel Xeon), summing to 2.3 min.", "BoltzTraP2, band interpolation and search for valleys (10 atoms, 18 bands, 509 irreducible k-points): 6 s on 4 vCPUs (AMD EPYC).", "Together these used 5.9 vCPU-hours and 3 s of an H100."]}}